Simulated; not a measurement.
{"property": "XPS core-level shifts at a defect", "host": "Hf₀.₅Zr₀.₅O₂ in hafnia's polar orthorhombic form, with Hf and Zr in alternate (001) planes", "formula": "HfZrO4", "space_group": "Pc", "defect": "Ga on a site of Hf next to an interstitial H", "symbol": "Ga_Hf–H_i(-2)", "charge": -2, "series": ["Core-level shifts of Ga in Hf₀.₅Zr₀.₅O₂ in hafnia's polar orthorhombic form, with Hf and Zr in alternate (001) planes", "Core-level shifts of the host's atoms around a guest on a site of Hf next to an interstitial H in Hf₀.₅Zr₀.₅O₂ in hafnia's polar orthorhombic form, with Hf and Zr in alternate (001) planes"], "method": "Every value is calculated by DFT, and not measured, in the plane-wave PAW program VASP 6.6.1. The cell has 144 sites, on a lattice from r²SCAN in our DFT code, with one mean-value k-point, a cutoff of 410 eV, a finer grid for the density than usual and the PAW files Ga_d_GW, H, Hf_sv_GW, O and Zr_sv. The start is the lowest state of this charge in an earlier search of many sites, shapes and spins, in r²SCAN and HSE06. Its relaxation is in the meta-GGA r²SCAN, as a closed shell. That state's bonds, charges and core levels are used to choose at most three atoms, within 5.5 Å of the defect. On that structure, r²SCAN, the screened hybrid HSE06 and the GGA PBEsol give each one's binding energy as the difference of two total energies (ΔSCF), without and with a whole core hole. Its electron leaves the cell, the valence electrons relax, and the atoms and the other core electrons are held. The hole has no spin, and there is no spin–orbit coupling. Such an energy holds a constant of the PAW file, so only its shift is given, from a reference in the same supercell. Our own code aligns each cell with the perfect one by its far atoms' core levels, and takes out the potential of a charged defect's images, as Kumagai and Oba's point charges (Phys. Rev. B 89, 195205) in the crystal's calculated static permittivity. Bader charges are from critic2, with the smooth valence density summed in the whole density's basins, so they can differ from all-electron ones. The warm-ups start from neutral atoms' density, which in a charged cell draws a harmless warning from VASP's mixer (BRMIX).", "definitions": "A positive shift is to a higher binding energy. It's that between two peaks of one sample, with one Fermi level, in the limit of few defects. A defect that moves the Fermi level also moves all the peaks together, which isn't counted. A charged defect's own potential is counted, with no screening by free carriers or by a nearby defect of the other sign. The initial-state part is from the Kohn–Sham core level in the ground state, and the screening part is the rest, which is negative where the electrons screen the hole better than at the reference. The final state is the one that an SCF with a closed shell reached, and there are no satellites, widths or intensities. Few atoms lie beside a dilute defect, so a shift doesn't show that its peak could be seen. A small v is a vacancy.", "lab_check": "This method missed its lab check, whose mark was a mean miss of 25%. On 36 shifts of a host's atom with one or two known bonds changed, r²SCAN's mean miss was 0.63 eV, or 56% of the measured shifts' mean size (59% in HSE06 and 52% in PBEsol). Of the 34 that were measured at 0.3 eV or more, it gave 33 the right sign and 1 almost no shift, but it gave the smaller shift of Si–H in silicon the wrong sign. All are lines of O, C, Si, Ge or As, so no metal's line was checked, and none was measured at a lone defect in a bulk crystal. They are of the same bond at a surface, at an interface or in a film, where its strain, screening and charge differ. Our shift was too large in 13 of the 14 where our defect was charged (mostly O–H), and too small in 15 of the 22 where it was neutral. On 6 shifts between two forms of a guest, mostly in heavily doped or implanted samples, r²SCAN's mean miss was 2.55 eV (89%), with every sign right. Most of that miss is from two shifts in SiO₂ between forms of opposite charge, which it made about 2.5 times too large.", "known_error": "In our tests in r²SCAN, a cell about twice as large moved 35 shifts at 16 charged defects by a mean 0.02 eV (1.5% of their mean size) and at most 0.08, and 12 shifts at 6 neutral ones by a mean 0.04 eV (6%) and at most 0.15, at a deep defect in silicon. A cutoff of 600 eV with harder PAW files for the light elements moved 20 shifts by a mean 0.01 eV (0.7%). Like atoms' core levels in the perfect cells differ by up to 0.04 eV, and mostly by under 0.01, so a shift of under 0.1 eV means little. Searching 61 defects again, with three times the random moves, found a lower state at 7 of their 183 stable charges (4%).", "notes": ["H has no core level.", "In our tests on a few gas molecules, this PAW file for Hf, with its frozen core, made Hf 4f shifts from the HfO₂ molecule's line about 0.3 eV (19%) larger than all-electron ΔSCF's in PySCF."], "lines": [{"line": "Ga 2p", "atom": "Ga1", "which": "the defect's own Ga", "neighbours_in_r²SCAN": "6 O at 1.97 to 2.29 Å", "Bader_charge_in_r²SCAN_e": 1.97, "against": "the line of Ga_Hf(-1) in the same crystal", "shift_eV": {"r²SCAN": -0.08, "HSE06": -0.08, "PBEsol": -0.08}, "agreement_between_methods": "The three methods agree that it's within 0.1 eV of zero. They span 0.00 eV.", "parts_in_r²SCAN_eV": {"initial_state": -0.06, "screening": -0.02}, "alignment_and_images_included_in_r²SCAN_eV": -0.1, "reference_sites_in_r²SCAN": [{"neighbours": "6 O at 1.95 to 2.25 Å", "Bader_charge_e": 1.98}]}, {"line": "O 1s", "atom": "O4", "which": "the O whose bonds the defect changes most, or one of several such, which is on or near a site of its own, 2.0 Å from the nearest part of the defect", "neighbours_in_r²SCAN": "1 Ga at 1.97 Å, 2 Zr at 2.16 to 2.58 Å and 1 Hf at 2.28 Å", "Bader_charge_in_r²SCAN_e": -1.32, "against": "the line of O on the same kind of site in the perfect crystal", "shift_eV": {"r²SCAN": -0.48, "HSE06": -0.49, "PBEsol": -0.41}, "shift_from_the_mean_line_of_all_its_sites_eV": {"r²SCAN": -0.7, "HSE06": -0.73, "PBEsol": -0.64}, "agreement_between_methods": "The three methods agree on the sign. They span 0.08 eV, or 17% of their mean size.", "parts_in_r²SCAN_eV": {"initial_state": -0.25, "screening": -0.23}, "alignment_and_images_included_in_r²SCAN_eV": -0.31, "reference_sites_in_r²SCAN": [{"share": 0.25, "neighbours": "2 Hf at 2.12 to 2.24 Å and 2 Zr at 2.15 to 2.26 Å", "Bader_charge_e": -1.34, "shift_from_the_mean_eV": 0.21}, {"share": 0.25, "neighbours": "2 Hf at 2.13 to 2.25 Å and 2 Zr at 2.13 to 2.26 Å", "Bader_charge_e": -1.35, "shift_from_the_mean_eV": 0.23}, {"is_this_atom's": true, "share": 0.25, "neighbours": "2 Hf at 2.04 to 2.13 Å and 1 Zr at 2.17 Å", "Bader_charge_e": -1.33, "shift_from_the_mean_eV": -0.22}, {"share": 0.25, "neighbours": "2 Zr at 2.04 to 2.16 Å and 1 Hf at 2.13 Å", "Bader_charge_e": -1.32, "shift_from_the_mean_eV": -0.22}]}, {"line": "Hf 4f", "atom": "Hf5", "which": "the Hf whose bonds the defect changes most, or one of several such, which is on or near a site of its own, 2.0 Å from the nearest part of the defect", "neighbours_in_r²SCAN": "1 H at 1.98 Å and 7 O at 2.06 to 2.47 Å", "Bader_charge_in_r²SCAN_e": 2.59, "against": "the line of Hf in the perfect crystal", "shift_eV": {"r²SCAN": -0.44, "HSE06": -0.46, "PBEsol": -0.44}, "agreement_between_methods": "The three methods agree on the sign. They span 0.02 eV, or 4% of their mean size.", "parts_in_r²SCAN_eV": {"initial_state": -0.28, "screening": -0.16}, "alignment_and_images_included_in_r²SCAN_eV": -0.3, "reference_sites_in_r²SCAN": [{"neighbours": "7 O at 2.04 to 2.25 Å", "Bader_charge_e": 2.67}]}], "structure_in_r²SCAN": {"shape": "One Ga lies on a 7-fold site of Hf, with 6 O at 1.97 to 2.29 Å. One H lies between the sites, with 1 Zr at 1.95 Å, 1 Hf at 1.98 Å and 4 O at 2.12 to 2.31 Å. Those two atoms are 2.61 Å apart. Of the host's other atoms, these have drawn together: Zr–O from 3.23 to 2.58 Å.", "largest_force_eV_per_Å": 0.03, "triplet_above_the_closed_shell_at_this_structure_and_k_point_eV": 3.98, "nearest_and_most_shifted_atoms": {"columns": "atom, x, y and z (Å from the defect's middle), Bader charge (e), and initial-state shift (eV; Ga 2p, Hf 4f, O 1s and Zr 3d) from its own site in the perfect crystal, or for one of the defect's own atoms from its reference", "rows": ["Ga1 0.310 1.251 -0.219 +1.97 -0.06", "H2 -0.310 -1.251 0.219 -0.50 –", "Zr3 -0.113 -1.370 2.160 +2.59 -0.53", "O4 -0.829 0.108 -1.341 -1.32 -0.25", "Hf5 -2.244 -1.281 -0.209 +2.59 -0.28", "O6 0.755 0.391 1.527 -1.32 -0.32", "O7 1.915 0.290 -1.028 -1.32 -0.26", "O8 -1.101 2.301 0.830 -1.33 -0.29", "O9 1.178 2.639 -1.499 -1.34 -0.38", "O10 -1.262 -2.953 1.058 -1.33 -0.50", "O11 1.527 2.753 1.016 -1.33 -0.47", "O12 1.533 -2.396 0.978 -1.34 -0.14", "O13 -1.933 -0.390 1.619 -1.30 -0.01", "O14 -1.325 -2.617 -1.535 -1.36 -0.06", "Hf15 0.218 -3.633 -0.284 +2.65 -0.20", "O16 1.273 -2.302 -1.568 -1.35 -0.25", "O17 -1.571 2.638 -1.718 -1.27 -0.82", "Hf18 -2.432 3.735 -0.295 +2.65 -0.52", "O19 -3.794 -2.286 0.954 -1.35 -0.40", "O20 -1.361 -2.712 3.557 -1.35 -0.40", "Zr21 -2.775 -3.717 2.257 +2.67 -0.48"]}, "references": {"Ga_Hf(-1)": "One Ga lies on a 7-fold site of Hf, with 6 O at 1.95 to 2.25 Å."}, "primitive_cell_Å": ["0.0000 5.0511 0.0000", "-0.0077 0.0000 5.0781", "5.2654 0.0000 -0.0080"], "supercell_matrix": [[-2, 1, -1], [1, -2, -1], [-1, -2, 1]], "nearest_image_Å": 12.5}, "run_times": ["r²SCAN relaxation in VASP, with core levels and a triplet's single point, 2 runs (144 to 145 atoms): 773 to 861 s each on 16 vCPUs (AMD EPYC).", "r²SCAN relaxation of the perfect cell in VASP, with core levels (144 atoms): 273 s on 16 vCPUs (Intel Xeon).", "r²SCAN single point in VASP, and its Bader charges in critic2, 3 runs (144 to 145 atoms): 282 to 451 s each on 16 vCPUs (AMD EPYC, Intel Xeon).", "r²SCAN single points without a core hole and with each, in VASP, from a semilocal warm-up, 4 runs (144 to 145 atoms): 418 to 881 s each on 16 vCPUs (AMD EPYC, Intel Xeon).", "HSE06 single point without a core hole, in VASP, from a semilocal warm-up, 3 runs (144 to 145 atoms): 1,090 to 1,472 s each on 16 vCPUs (AMD EPYC, Intel Xeon).", "HSE06 single point with a core hole, in VASP, from a semilocal warm-up, 9 runs (144 to 145 atoms): 1,378 to 1,875 s each on 16 vCPUs (AMD EPYC, Intel Xeon).", "PBEsol single points without a core hole and with each, in VASP, from a semilocal warm-up, 4 runs (144 to 145 atoms): 225 to 566 s each on 16 vCPUs (AMD EPYC, Intel Xeon).", "PBEsol single point without a core hole, in VASP, from a semilocal warm-up (144 atoms): 182 s on 16 vCPUs (AMD EPYC)."]}